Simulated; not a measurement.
{"formula": "GaAlSb2", "space_group": "R3m", "property": "Seebeck coefficient against doping and temperature", "of": {"carriers": "electrons"}, "method": {"name": "Boltzmann equation at a constant relaxation time, on r²SCAN's bands with spin–orbit coupling and without rVV10", "program": "The DFT code and BoltzTraP2 26.3.1", "known_error": "In our tests on 18 doped crystals with gaps under 1 eV in r²SCAN, it missed 76 measured coefficients by 24 μV/K in the median, and nine in ten by under 100."}, "notes": ["BoltzTraP2 interpolated the bands from 234 k-points that symmetry leaves distinct, and misses further points near the edges by about 2 meV.", "The undoped values hang on the gap, and the coefficient above all on the assumption that electrons and holes have the same relaxation time. At 300 and 600 K they hold only for a perfect crystal, since a real one's defects can outnumber so few carriers. At 300 K the coefficient can be tens of μV/K off, since the sums count no state over 18 kT from the Fermi level.", "Each mass is that of one parabolic band with as many electrons and the same conductivity or Seebeck coefficient. Those are of the electrons alone, and count the undoped crystal's own among them.", "The values without an axis are for grains of all orientations side by side.", "While one sign of carrier conducts, the coefficient depends on how the relaxation time changes with energy, and not on its length. The second set of values has scattering in proportion to the density of states, which in doped crystals missed measurements by more, nearly always falling short, and sometimes had the wrong sign.", "Doping only moves the Fermi level in the static crystal's bands, which is crude at 10²¹ per cm³. Phonon drag and polarons are left out, and whether the crystal can be so doped or so heated isn't calculated.", "The remaining notes are on the crystal's structure and ground state.", "Without spin–orbit coupling, a narrow gap in r²SCAN+rVV10 of a compound of Sb, Te, Hg or Tl can be too wide as well as too narrow.", "With spin–orbit coupling a gap in r²SCAN+rVV10 is usually too narrow, so it needn't be nearer the real one than the gap without."], "caution": "Some of these results are doubtful; see the notes after them.", "values": {"net_doping_per_cm3": [1e+18, 1e+19, 1e+20, 1e+21], "seebeck_coefficient_microvolt_per_K": {"300 K": [-167, -79, -70, null], "600 K": [-308, -187, -129, null], "900 K": [-326, -289, -182, null]}, "seebeck_coefficient_with_scattering_by_density_of_states_microvolt_per_K": {"300 K": [-108, 3, -4, null], "600 K": [-195, -39, 19, null], "900 K": [-247, -103, 6, null]}, "seebeck_coefficient_by_axis_microvolt_per_K": {"a": {"300 K": [-170, -77, -67, null], "600 K": [-308, -181, -126, null], "900 K": [-335, -282, -179, null]}, "c": {"300 K": [-152, -88, -76, null], "600 K": [-313, -214, -138, null], "900 K": [-296, -313, -191, null]}}, "conductivity_over_relaxation_time_1e18_per_ohm_m_s": {"300 K": [0.35, 2.5, 14, null], "600 K": [0.27, 2.1, 14, null], "900 K": [0.28, 1.7, 12, null]}, "conductivity_over_relaxation_time_by_axis_1e18_per_ohm_m_s": {"a": {"300 K": [0.42, 3.1, 16, null], "600 K": [0.32, 2.5, 15, null], "900 K": [0.33, 2.0, 14, null]}, "c": {"300 K": [0.21, 1.2, 11, null], "600 K": [0.16, 1.2, 10, null], "900 K": [0.19, 1.1, 9.2, null]}}, "undoped_seebeck_coefficient_microvolt_per_K": {"300 K": -545, "600 K": -267, "900 K": -184}, "undoped_seebeck_coefficient_with_scattering_by_density_of_states_microvolt_per_K": {"300 K": -848, "600 K": -422, "900 K": -282}, "undoped_seebeck_coefficient_by_axis_microvolt_per_K": {"a": {"300 K": -591, "600 K": -304, "900 K": -213}, "c": {"300 K": -397, "600 K": -140, "900 K": -93}}, "undoped_conductivity_over_relaxation_time_1e18_per_ohm_m_s": {"300 K": 5.1e-05, "600 K": 0.019, "900 K": 0.19}, "undoped_conductivity_over_relaxation_time_by_axis_1e18_per_ohm_m_s": {"a": {"300 K": 5.9e-05, "600 K": 0.022, "900 K": 0.21}, "c": {"300 K": 3.6e-05, "600 K": 0.013, "900 K": 0.14}}, "undoped_carriers_of_each_sign_per_cm3": {"300 K": 110000000000000.0, "600 K": 5.4e+16, "900 K": 7.3e+17}, "fermi_level_above_the_conduction_band_bottom_eV": {"300 K": [0.04, 0.18, 0.34, null], "600 K": [-0.03, 0.12, 0.31, null], "900 K": [-0.12, 0.05, 0.27, null]}, "conductivity_mass_in_electron_masses": {"300 K": [0.08, 0.11, 0.19, null], "600 K": [0.11, 0.13, 0.21, null], "900 K": [0.15, 0.17, 0.23, null]}, "seebeck_mass_in_electron_masses": {"300 K": [0.071, 0.13, 0.51, null], "600 K": [0.12, 0.2, 0.54, null], "900 K": [0.25, 0.32, 0.59, null]}, "highest_power_factor_over_relaxation_time_1e10_W_per_m_K2_s": {"300 K": 7.8, "600 K": 29, "900 K": 61}, "doping_at_that_power_factor_per_cm3": {"300 K": 4e+20, "600 K": 5e+20, "900 K": 6e+20}, "seebeck_coefficient_at_that_power_factor_microvolt_per_K": {"300 K": -41, "600 K": -77, "900 K": -107}, "with_a_coefficient_of_at_least_100_microvolt_per_K": {"highest_power_factor_over_relaxation_time_1e10_W_per_m_K2_s": {"300 K": 1.0, "600 K": 27}, "doping_at_that_power_factor_per_cm3": {"300 K": 3e+18, "600 K": 2e+20}, "seebeck_coefficient_at_that_power_factor_microvolt_per_K": {"300 K": -101, "600 K": -101}}, "gap_of_these_bands_eV": 0.51}, "structure": {"cell": {"a": 4.338, "c": 21.234}, "sites": [["Ga", "3a", 0, 0, 0], ["Al", "3a", 0, 0, 0.4997], ["Sb", "3a", 0, 0, 0.1246], ["Sb", "3a", 0, 0, 0.6253]], "relaxed_in": "r²SCAN+rVV10", "starting_structure": "a calculated one from the Materials Project"}, "ground_state": {"method": "r²SCAN+rVV10", "program": "dft", "energy_above_hull_meV_per_atom": 3, "magnetic_order": "none"}, "notes_on_the_results": {"notes": ["The undoped crystal's own electrons and holes change the coefficient by 10 μV/K or more up to 10¹⁸ per cm³ at 900 K, and the second set's often at heavier doping and lower temperature too. Those values hang on the gap, and on giving electrons and holes the same relaxation time. r²SCAN usually makes a gap too narrow. HSE06 gives these bands a gap of 0.81 eV.", "The bands have a gap of 0.51 eV, against a gap of 0.71 eV without spin–orbit coupling.", "Within 0.3 eV of their bottom, the conduction bands have minima at Γ (one valley) and at the zone-boundary point k = (0, 0.5, 1) (3 valleys, 0.24 eV higher). Here k is in the reciprocal axes of the conventional cell. Valleys with a barrier of under 15 meV between them count as one.", "A null Seebeck coefficient at one doping is where the Fermi level would lie over 0.5 eV beyond the gap, which wasn't calculated.", "The highest power factor is sought among the dopings of 10¹⁷ to 10²¹ per cm³ that give the coefficient the carriers' own sign, and leave the Fermi level within 0.5 eV of the gap. At 300, 600 and 900 K it is still rising at one of those limits. At 300 and 600 K its coefficient is under 100 μV/K in size, so the carriers' own conduction of heat would leave a poor thermoelectric."]}, "run_times": {"this_property": ["r²SCAN single point, 2 runs (4 atoms): 5 s (108 k-points) and 8 s (392 k-points) on 4 vCPUs (AMD EPYC).", "r²SCAN single point with band energies, 3 runs (4 atoms, 196 k-points): from 7 s (bands at 11 k-points) to 12 s (bands at 98 k-points) on 4 vCPUs (AMD EPYC), summing to 26 s.", "r²SCAN+SOC single point with band energies, 2 runs (4 atoms, 196 k-points): 14 s (bands at 29 k-points) and 19 s (bands at 48 k-points) on 4 vCPUs (AMD EPYC).", "r²SCAN+SOC single point with band energies, 2 runs (4 atoms, 196 k-points): 9 s (bands at 92 k-points) and 13 s (bands at 101 k-points) on 16 vCPUs (AMD EPYC).", "BoltzTraP2, band interpolation and Boltzmann transport (4 atoms, 14 bands, 234 irreducible k-points): 28 s on 4 vCPUs (AMD EPYC).", "BoltzTraP2, band interpolation and search for valleys (4 atoms, 14 bands, 234 irreducible k-points): 19 s on 4 vCPUs (AMD EPYC).", "Together these used 14 vCPU-minutes."]}}